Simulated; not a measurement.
{"formula": "SrMg3GeN4", "space_group": "I4_1/a", "property": "electric field gradients and quadrupole couplings", "method": {"name": "r²SCAN", "program": "dft", "known_error": "In our tests on 74 crystals, 83 quadrupole couplings of various elements lay typically 10% from the measured ones, and within 25% four times in five, though small ones can be far off."}, "notes": ["The gradients are for atoms at rest. Vzz is the tensor's principal value of largest size. A coupling is the size of eQVzz/h, for the isotope's tabulated quadrupole moment Q (Stone, IAEA, INDC(NDS)-0833, 2021). A site's number counts its element's sites in the structure's order.", "The remaining notes are on the crystal's structure and ground state.", "The gap in r²SCAN is typically 20 to 30% too narrow, by our tests."], "values": {"sites": {"Sr": {"Vzz_1e21_V_per_m2": 7.25, "asymmetry": 0.61, "isotope": "87Sr", "quadrupole_coupling_size_MHz": 53.4, "highest_NQR_line_MHz": 8.63}, "Mg1": {"Vzz_1e21_V_per_m2": 2.5, "asymmetry": 0.48, "isotope": "25Mg", "quadrupole_coupling_size_MHz": 12.0, "highest_NQR_line_MHz": 3.47}, "Mg2": {"Vzz_1e21_V_per_m2": 2.3, "asymmetry": 0.22, "isotope": "25Mg", "quadrupole_coupling_size_MHz": 11.1, "highest_NQR_line_MHz": 3.29}, "Mg3": {"Vzz_1e21_V_per_m2": 2.71, "asymmetry": 0.41, "isotope": "25Mg", "quadrupole_coupling_size_MHz": 13.0, "highest_NQR_line_MHz": 3.78}, "Ge": {"Vzz_1e21_V_per_m2": 4.35, "asymmetry": 0.37, "isotope": "73Ge", "quadrupole_coupling_size_MHz": 20.6, "highest_NQR_line_MHz": 3.4}, "N1": {"Vzz_1e21_V_per_m2": 4.24, "asymmetry": 0.35, "Vzz_axis": "towards a neighbouring Ge", "isotope": "14N", "quadrupole_coupling_size_MHz": 2.09, "highest_NQR_line_MHz": 1.76}, "N2": {"Vzz_1e21_V_per_m2": 4.15, "asymmetry": 0.25, "Vzz_axis": "towards a neighbouring Ge", "isotope": "14N", "quadrupole_coupling_size_MHz": 2.05, "highest_NQR_line_MHz": 1.66}, "N3": {"Vzz_1e21_V_per_m2": 3.02, "asymmetry": 0.17, "Vzz_axis": "at 14° to its shortest bond (to Ge)", "isotope": "14N", "quadrupole_coupling_size_MHz": 1.49, "highest_NQR_line_MHz": 1.18}, "N4": {"Vzz_1e21_V_per_m2": 4.4, "asymmetry": 0.14, "Vzz_axis": "at right angles to c (towards a neighbouring Ge)", "isotope": "14N", "quadrupole_coupling_size_MHz": 2.18, "highest_NQR_line_MHz": 1.71}}}, "structure": {"origin_choice": 2, "cell": {"a": 11.748, "c": 13.62}, "sites": [["Sr", "16f", 0.2417, 0.0061, 0.3192], ["Mg", "16f", 0.0108, 0.3975, 0.8177], ["Mg", "16f", 0.0225, 0.4096, 0.5605], ["Mg", "16f", 0.0257, 0.4066, 0.0625], ["Ge", "16f", 0.0314, 0.4221, 0.3083], ["N", "16f", 0.056, 0.091, 0.4238], ["N", "16f", 0.0615, 0.0777, 0.1955], ["N", "16f", 0.0793, 0.0771, 0.6856], ["N", "16f", 0.087, 0.0839, 0.945]], "relaxed_in": "r²SCAN", "starting_structure": "a guess, made by putting other elements into another crystal's structure, and relaxing or resizing it with learned potentials"}, "ground_state": {"method": "r²SCAN", "program": "dft", "energy_above_hull_meV_per_atom": 0, "magnetic_order": "none"}, "notes_on_the_results": {"notes": ["By Löwdin's projections, N1's p orbital along the axis of Vzz holds 1.41 electrons, and the two across it 1.66 each on average; N2's p orbital along the axis of Vzz holds 1.40 electrons, and the two across it 1.66 each on average; N4's p orbital along the axis of Vzz holds 1.42 electrons, and the two across it 1.65 each on average. These counts move charge from anions to cations, so they compare only between sites with like neighbours, and to about 0.03 electron. In our tests such counts followed large changes of a gradient, but not always those of about 10%."]}, "run_times": {"this_property": ["r²SCAN single point with electric field gradients (72 atoms, 4×4×4 k-mesh): 20 s on 16 vCPUs (AMD EPYC).", "r²SCAN single point (72 atoms, 4×4×4 k-mesh): 1.8 min on 16 vCPUs (Intel Xeon).", "Together these used 33 vCPU-minutes."]}}